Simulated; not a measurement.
{"formula": "ErNiSi3", "space_group": "Cmmm", "property": "Raman spectrum", "method": {"name": "harmonic modes at Γ, from force constants by perturbation theory in r²SCAN", "program": "Our DFT code, with our own scripts for the modes and their symmetries", "known_error": "In our tests on 8 metals, half of 23 measured Raman lines were met within 2.1%, but three were 13 to 15% off."}, "notes": ["Only a few kinds of bond are examined in naming a mode's motion, so it may also stretch others.", "The lines' areas aren't calculated.", "The k-points can move a metal's low modes far: in our tests a denser mesh raised one by half in one metal, and made a large imaginary one real in another.", "Our tests of these vibrations against measurement had no crystal with a partly filled 4f shell in the core.", "The remaining notes are on the crystal's structure and ground state.", "Er is calculated as trivalent, with its 4f electrons held in the core, so their moment and levels are left out. Its PAW file is pslibrary's, regenerated with an added f projector that was set by agreement with VASP."], "caution": "Some of these results are doubtful; see the notes after them.", "structure": {"cell": {"a": 3.899, "b": 20.847, "c": 3.918}, "sites": [["Er", "4i", 0, 0.1688, 0], ["Ni", "4j", 0, 0.3894, 0.5], ["Si", "4i", 0, 0.4436, 0], ["Si", "4j", 0, 0.0565, 0.5], ["Si", "4j", 0, 0.2822, 0.5]], "relaxed_in": "r²SCAN", "starting_structure": "a measured one from the Crystallography Open Database"}, "values": {"lines_allowed_by_symmetry": 15, "strongest_line_cm-1": null, "strongest_line_percent_of_area": null, "strongest_line_efficiency_1e-9_per_cm_per_sr": null, "total_efficiency_1e-9_per_cm_per_sr": null, "lines": [{"frequency_cm-1": 70, "symmetry": "B3g", "kinetic_energy_and_motion": "Si 72%, Ni 16%; stretches Si–Si"}, {"frequency_cm-1": 90, "symmetry": "B3g", "kinetic_energy_and_motion": "Er 60%, Ni 25%, Si 15%"}, {"frequency_cm-1": 91, "symmetry": "B1g", "kinetic_energy_and_motion": "Er 62%, Si 38%"}, {"frequency_cm-1": 106, "symmetry": "B1g", "kinetic_energy_and_motion": "Ni 51%, Si 39%; stretches Si–Si"}, {"frequency_cm-1": 109, "symmetry": "Ag", "kinetic_energy_and_motion": "Er 100%"}, {"frequency_cm-1": 147, "symmetry": "B3g", "kinetic_energy_and_motion": "Si 51%, Ni 33%, Er 16%"}, {"frequency_cm-1": 150, "symmetry": "B1g", "kinetic_energy_and_motion": "Si 51%, Er 27%, Ni 23%"}, {"frequency_cm-1": 219, "symmetry": "B3g", "kinetic_energy_and_motion": "Si 88%"}, {"frequency_cm-1": 235, "symmetry": "Ag", "kinetic_energy_and_motion": "Ni 89%"}, {"frequency_cm-1": 371, "symmetry": "B3g", "kinetic_energy_and_motion": "Si 73%, Ni 27%; stretches Ni–Si and Si–Si"}, {"frequency_cm-1": 381, "symmetry": "B1g", "kinetic_energy_and_motion": "Si 74%, Ni 26%; stretches Ni–Si and Si–Si"}, {"frequency_cm-1": 422, "symmetry": "B1g", "kinetic_energy_and_motion": "Si 99%; stretches Si–Si"}, {"frequency_cm-1": 457, "symmetry": "Ag", "kinetic_energy_and_motion": "Si 92%; stretches Ni–Si and Si–Si"}, {"frequency_cm-1": 475, "symmetry": "Ag", "kinetic_energy_and_motion": "Si 100%; stretches Si–Si"}, {"frequency_cm-1": 481, "symmetry": "Ag", "kinetic_energy_and_motion": "Si 97%; stretches Si–Si"}], "optical_modes_by_where_symmetry_allows_them": {"Raman": "5Ag + 5B1g + 5B3g", "infrared": "4B1u + 4B2u + 4B3u"}}, "ground_state": {"method": "r²SCAN", "program": "our DFT code", "energy_above_hull_meV_per_atom": 0, "magnetic_order_without_4f_moments": "none"}, "notes_on_the_results": {"notes": ["In r²SCAN the crystal has no gap, so any laser would be in resonance.", "A separate calculation of its harmonic spectrum, by frozen waves, found no imaginary mode at its own wavevectors."]}, "run_times": {"this_property": ["Our DFT code, r²SCAN DFPT Γ-point phonons with their ground state (10 atoms, 640 k-points): 24 min on 16 vCPUs (Intel Xeon)."]}}